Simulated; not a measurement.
{"formula": "Pd5Pt2Zn2", "space_group": "Cc", "property": "plasma frequency and Fermi velocity", "method": {"name": "r²SCAN", "program": "The DFT code and BoltzTraP2 26.3.1", "known_error": "In our tests on 28 metals, its plasma frequencies missed the measured ones by 13% in the median and were mostly too high, most of all in the magnets Fe and FeSn, at 1.7 and 2.6 times the measured."}, "notes": ["BoltzTraP2 interpolated the bands from 4789 irreducible k-points. The sums over the Fermi surface are at 300 K, without spin–orbit coupling. The plasma frequency is Drude's, unscreened. All electrons are taken to have one mean free path λ, which isn't calculated. Correlations that make electrons heavier are left out."], "values": {"plasma_frequency_eV": 2.16, "rms_fermi_velocity_1e5_m_per_s": 1.61, "resistivity_times_mean_free_path_1e-16_ohm_m2": 20.3, "lowest_plasma_frequency_eV": 1.81, "highest_plasma_frequency_eV": 2.41, "resistivity_times_mean_free_path_along_best_axis_1e-16_ohm_m2": 17.3, "resistivity_times_mean_free_path_along_worst_axis_1e-16_ohm_m2": 27.3}, "structure": {"cell": {"a": 16.418, "b": 4.718, "c": 7.16, "beta": 107.5}, "sites": [["Pd", "4a", 0, 0.166, 0], ["Pd", "4a", 0.0529, 0.333, 0.385], ["Pd", "4a", 0.2205, 0.172, 0.5577], ["Pd", "4a", 0.3324, 0.1776, 0.3331], ["Pd", "4a", 0.441, 0.1731, 0.1084], ["Pt", "4a", 0.112, 0.1709, 0.7784], ["Pt", "4a", 0.2763, 0.327, 0.9437], ["Zn", "4a", 0.1652, 0.3308, 0.1665], ["Zn", "4a", 0.3872, 0.3286, 0.7211]], "relaxed_in": "r²SCAN", "starting_structure": "a calculated one from the Alexandria database"}, "ground_state": {"method": "r²SCAN", "program": "dft", "energy_above_hull_meV_per_atom": 45, "magnetic_order": "none"}, "notes_on_the_results": {"notes": ["The plasma frequency is 2.41 eV at 20° from [101], 2.21 at 25° from [10−1] and 1.81 along b, with a root mean square of 2.16. On their own k-mesh, these sums have 1.01 states per eV and atom at the Fermi level.", "The resistivity times λ is 17.3 × 10⁻¹⁶ Ω m² at 24° from [101], 18.8 at 20° from [10−1] and 27.3 along b, with a harmonic mean of 20.3."]}, "run_times": {"this_property": ["r²SCAN single point with band energies, 19 runs (18 atoms, 200 k-points): from 88 s (bands at 262 k-points) to 4.5 min (bands at 598 k-points) on 16 vCPUs, summing to 51 min.", "BoltzTraP2, band interpolation and Boltzmann transport, 4 runs (18 atoms, 12 bands): from 4 s (95 irreducible k-points) to 17 s (1,690 irreducible k-points) on 4 vCPUs (Intel Xeon), summing to 35 s.", "BoltzTraP2, band interpolation and Boltzmann transport (18 atoms, 12 bands, 4,789 irreducible k-points): 54 s on 32 vCPUs (AMD EPYC).", "Together these used 14 vCPU-hours."]}}